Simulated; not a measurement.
{"property": "capture of carriers at a defect's level", "host": "silicon", "formula": "Si", "space_group": "Fd-3m", "defect": "Pt on a site of Si next to an interstitial Li", "symbol": "Pt_Si–Li_i", "level": "(0/-1)", "series": ["Capture at the levels of Pt_Si–Li_i in silicon", "Capture at the (0/-1) level of Pt_Si in silicon, alone and with a neighbouring defect", "Capture at the (0/-1) level of Li_i in silicon, alone and with a neighbouring defect"], "method": "Every value is calculated by DFT, and not measured, in our plane-wave PAW DFT code. Each is under its method's name: the screened hybrid HSE06; DD-r²SCAN, which is r²SCAN with a share of 1/ε∞ = 0.089 of unscreened exact exchange; the middle-range hybrid HISS; or plain r²SCAN, whose gap is too narrow. The cell has 216 sites, on r²SCAN's lattice, with a shifted 2×2×2 k-mesh and smooth cutoffs centred on 330 eV (HSE06 and HISS) and 570 eV (DD-r²SCAN and r²SCAN). Each charge's start came from a search of many sites, shapes and spins in r²SCAN and HSE06, on an earlier build. HSE06 relaxed those starts. To find two states that a downhill path joins, one charge's structure is then given the other charge and relaxed. Each method relaxed both states at those spins, and followed each along the line through the minima, with closed shells kept unpolarised. Lower electronic states were searched for at both minima's structures, and not at the other points. The points take a looser SCF tolerance than the default, which moved a test's energy by under 0.2 meV. Where the carrier leaves its orbital on the defect, the difference of the two curves is extended as a straight line. Levels have Kumagai and Oba's correction (Phys. Rev. B 89, 195205), and count from that method's own band edges. Cross-sections follow Alkauskas, Yan and Van de Walle (Phys. Rev. B 90, 075202), on each method's anharmonic curves. All take HSE06's electron–phonon coupling with the bands within 26 meV of the edge, uncorrected for the cell's charge, and a point charge's Sommerfeld factor at HSE06's harmonic mean mass. That analysis is by our own code. There is no spin–orbit coupling, dispersion term, vibrational entropy or narrowing of the gap by vibrations.", "lab_check": {"result": "This kind missed most of the marks that were set before it was compared with measurements. Only its levels passed. The figures are HSE06's, mostly for Si, Ge and GaN, and no gate oxide or silicon nitride was checked.", "levels": "Passed in HSE06 and DD-r²SCAN, and missed in the other two. 55 of 57 were found, and missed by 0.13 eV on average (10% of the gap), and by up to 0.67. DD-r²SCAN's missed by 0.13, HISS's by 0.18 and r²SCAN's by 0.28. Differences within a host missed by 0.14 eV, which is 90% of their mean size, though those over 0.2 eV had the right sign in 93% of pairs. The only three in oxides (Ga₂O₃ and ZnO) were all about 0.4 eV too shallow (34 to 71% of their depth). HSE06's gaps of GaN and AlN are 8% too narrow, and the other hybrids' 5 to 16% too wide. Oxides' gaps may be further off.", "relaxation_energies": "Missed. 20 were too large by 0.17 eV on average (53% of the measured mean), as an offset and not a factor, and the other hybrids' were larger still. In GaN about 0.07 eV of that comes from how the measured ones are defined. Changes within a host were good to 28%, and those over 0.1 eV had the right sign in 96% of pairs. Ten phonon energies were 37% too low, largely as they leave out the ions beyond the cell.", "light": "Missed. All 16 energies were too low, by 0.45 eV on average (17%; DD-r²SCAN's missed by 12% and HISS's by 11%) and by up to 1.3 in ZnO, though changes over 0.2 eV within a host all had the right sign. Ten widths in GaN were within 11% on average, but their order was unreliable.", "cross_sections": "Missed badly. 30 of 44 got a value. The 16 that release under three times their relaxation energy were off by a median factor of 10, and by up to 10⁵. The other 14 were off by a median factor of about 6,000, and by up to 10¹⁰ or more, nearly all too low, as were all 7 at attractive centres.", "barriers": "Missed. The cross-sections' own had a value for only 11, which missed by 0.02 eV on average, or as much as their size. Of the 16 classical barriers on the curves, 8 were under 0.1 eV, and the rest were 0.12 to 2.3 eV. So a high barrier or a small cross-section here doesn't show that the real capture is slow."}, "known_error": "A random sample, of 69 levels of 25 defects, was repeated in HSE06 in a cell about twice as large, at one k-point. In gaps over 2 eV the levels moved by 0.3% of the gap on average, the relaxation energies by 1.5% of their mean and the barriers by 5% of theirs. In narrower gaps those were 1.3%, 7% and 27%, the last mostly in a few cases. Cross-sections typically moved under twofold, but at worst by over 10⁵ (in Ge). By the later, fuller set of those repeats, about one in nine distances between the minima, and one in seven Huang–Rhys factors, moved by 10% or more. Searching 26 crossings in all coordinates changed their barriers by about 20% of their mean, and lowered 5 by over 0.1 eV. In a small cell, VASP's HSE06 repeated 172 sums of the two relaxation energies to 0.3% of their mean in the wider gaps, and to 0.5% in the narrower. In one more it ended in another electronic state, and was 55% higher. A barrier that rests on an extended curve is rough. Searching 61 defects again, with three times the random moves, found a lower state at 7 of their 183 stable charges (4%).", "definitions": "Q is the mass-weighted distance along the straight line from the higher charge's minimum (x = 0) to the lower's (x = 1). A charge's relaxation energy is its energy at the other's structure above its own minimum. Its phonon energy is from the cell's curvature along Q about that minimum, and its Huang–Rhys factor counts the phonons in its relaxation. A barrier on the curves is the least classical energy at which the two states meet, with the carrier at its band's edge. Tunnelling or a crossing off the line can make a real activation energy far lower, and a repulsive centre's field adds to it. Marcus's is (released − λ)²/4λ, for the mean relaxation energy λ, where the two are within twofold. A capture is inverted if it releases more than the final charge's relaxation energy. Light's energies are vertical ones, between the level and that band's edge. They're given where they lie in the gap and both charges keep the carrier on the defect, and don't show that it glows. A width is at half height, for a Gaussian. It takes one vibration along the line for all those in the cell, and so is narrower than they would give wherever soft and stiff ones both take part. A cross-section is for direct capture by many phonons alone, into one final structure, and is the coefficient over √(3kT/m), with the density-of-states mass. It leaves out capture through excited or hydrogen-like states, other vibrations, Auger capture and light, so a real one can be far larger. The carrier is taken to be in its band, though many oxides trap holes by themselves. A host's atom between the sites, with an empty site beside it, has sometimes just swung aside by about 1 Å, with its bonds whole. A small v is a vacancy.", "notes_with_values_in_HSE06_unless_they_name_another_method": ["Some of these results are doubtful; see the notes after them."], "band_gap_eV": {"HSE06": 1.14, "DD-r²SCAN": 1.15, "HISS": 1.42, "r²SCAN": 0.77}, "level_above_valence_band_eV": {"HSE06": 0.91, "DD-r²SCAN": 0.86, "HISS": 1.06, "r²SCAN": 0.69}, "distance_between_the_minima_u½Å": {"HSE06": 1.47, "DD-r²SCAN": 1.47, "HISS": 1.47, "r²SCAN": 1.43}, "longest_move_of_an_atom_Å": {"HSE06": 0.09, "DD-r²SCAN": 0.09, "HISS": 0.09, "r²SCAN": 0.09}, "states": [{"charge": 0, "net_spin_μB": 1, "structure_in_HSE06": "One Li lies between the sites, with 9 Si at 2.43 to 2.74 Å and 1 Pt at 2.48 Å. One Pt lies on a 4-fold site of Si, with 4 Si at 2.33 to 2.36 Å and 1 Li at 2.48 Å. Those two atoms are 2.48 Å apart.", "relaxation_energy_eV": {"HSE06": 0.11, "DD-r²SCAN": 0.09, "HISS": 0.12, "r²SCAN": 0.08}, "phonon_energy_meV": {"HSE06": 21, "DD-r²SCAN": 21, "HISS": 22, "r²SCAN": 19}, "Huang_Rhys_factor": {"HSE06": 5.1, "DD-r²SCAN": 4.6, "HISS": 5.3, "r²SCAN": 4.1}}, {"charge": -1, "net_spin_μB": 2, "structure_in_HSE06": "One Li lies between the sites, with 9 Si at 2.45 to 2.76 Å and 1 Pt at 2.46 Å. One Pt lies on a 4-fold site of Si, with 4 Si at 2.33 to 2.34 Å and 1 Li at 2.46 Å. Those two atoms are 2.46 Å apart.", "relaxation_energy_eV": {"HSE06": 0.11, "DD-r²SCAN": 0.1, "HISS": 0.12, "r²SCAN": 0.09}, "phonon_energy_meV": {"HSE06": 20, "DD-r²SCAN": 19, "HISS": 21, "r²SCAN": 18}, "Huang_Rhys_factor": {"HSE06": 5.3, "DD-r²SCAN": 5.3, "HISS": 5.7, "r²SCAN": 4.9}}], "electron_capture": {"reaction": "Pt_Si–Li_i(0) + e⁻ → Pt_Si–Li_i(-1)", "centre": "neutral", "energy_released_eV": {"HSE06": 0.23, "DD-r²SCAN": 0.28, "HISS": 0.36, "r²SCAN": 0.08}, "barrier_on_the_curves_eV": {"HSE06": 0.04, "DD-r²SCAN": 0.09, "HISS": 0.13, "r²SCAN": 0.0}, "Marcus's_barrier_eV": {"HSE06": 0.04, "DD-r²SCAN": 0.09, "HISS": 0.12, "r²SCAN": 0.0}, "emitted_light_eV": {"HSE06": 0.12, "DD-r²SCAN": 0.18, "HISS": 0.24}, "its_width_at_0_K_eV": {"DD-r²SCAN": 0.11, "HISS": 0.12}, "absorbed_light_that_frees_the_carrier_eV": {"HSE06": 0.34, "DD-r²SCAN": 0.38, "HISS": 0.48, "r²SCAN": 0.16}, "direct_multiphonon_cross_section_at_300_K_cm²": {"HSE06": 5e-16, "DD-r²SCAN": 1.5e-16, "HISS": 4.2e-17, "r²SCAN": 8.1e-16}, "its_range_among_the_hybrids_in_decades": 1.1, "in_HSE06": {"coupling_eV_per_u½Å": 0.006, "coupling_taken_at": "Pt_Si–Li_i(-1)", "Sommerfeld_factor_at_300_K": 1.0, "coefficient_at_300_K_cm³_per_s": 1e-08, "cross_section_cm²": {"150 K": 3.9e-16, "450 K": 5.3e-16}, "its_activation_energy_near_300_K_eV": 0.01}}, "hole_capture": {"reaction": "Pt_Si–Li_i(-1) + h⁺ → Pt_Si–Li_i(0)", "centre": "attractive", "energy_released_eV": {"HSE06": 0.91, "DD-r²SCAN": 0.86, "HISS": 1.06, "r²SCAN": 0.69}, "barrier_rests_on_an_extended_curve_in": "HSE06, DD-r²SCAN, HISS and r²SCAN", "barrier_on_the_curves_eV": {"HSE06": 1.03, "DD-r²SCAN": "1.1 to 2.0, by where the extension begins", "HISS": 1.48, "r²SCAN": "0.7 to over 2.5, by where the extension begins"}, "Marcus's_barrier_eV": {"HSE06": 1.49, "DD-r²SCAN": 1.49, "HISS": 1.82, "r²SCAN": 1.13}, "emitted_light_eV": {"HSE06": 0.8, "DD-r²SCAN": 0.77, "HISS": 0.94, "r²SCAN": 0.62}, "its_width_at_0_K_eV": {"HSE06": 0.11, "DD-r²SCAN": 0.08, "HISS": 0.11}, "absorbed_light_that_frees_the_carrier_eV": {"HSE06": 1.02, "DD-r²SCAN": 0.97, "HISS": 1.18}, "doubts_on_the_cross_section": "In HSE06 the capture releases over three times its relaxation energy, where one vibration gives far too little, and other routes usually take over. An attractive centre often captures much faster through its hydrogen-like states.", "direct_multiphonon_cross_section_at_300_K_cm²": {"HSE06": "under 1e-24", "HISS": "under 1e-24"}, "in_HSE06": {"coupling_eV_per_u½Å": 0.017, "coupling_taken_at": "Pt_Si–Li_i(0)", "Sommerfeld_factor_at_300_K": 6.9}}, "agreement_between_methods": {"the_level_lies": {"in the gap's upper half": "HSE06, DD-r²SCAN, HISS and r²SCAN"}, "the_lower_barrier_on_the_curves_is": {"the electron's": "HSE06 and HISS"}, "the_electron's_capture_is": {"inverted": "HSE06, DD-r²SCAN and HISS", "not inverted": "r²SCAN"}, "the_hole's_capture_is": {"inverted": "HSE06, DD-r²SCAN, HISS and r²SCAN"}, "range_of_λ_among_the_hybrids_as_percent_of_its_mean": 20}, "atoms_in_HSE06": {"orbital_that_takes_the_carrier": "By Löwdin's projections at x = 0.5 and one k-point, which can make like atoms differ, it has 17% on Pt1 (mostly d), 16% on Si2 (mostly p), 12% on Si4 (mostly p) and 6% on Si3 (mostly p), and 9% on the half of the atoms that is furthest from the defect.", "bonds_and_near_distances_that_change_most_Å_from_0_to_-1": ["Si4–Li1 2.729 → 2.680", "Si3–Li1 2.729 → 2.680", "Si2–Li1 2.595 → 2.633", "Si1–Si11 2.371 → 2.345", "Si1–Si12 2.371 → 2.345", "Li1–Pt1 2.481 → 2.455"], "columns": "atom | place at x = 0, in Å from the defect's middle | move to x = 1, in Å | moments at x = 0 and 1, in μB", "nearest_atoms": ["Pt1 | 0.70 0.75 -0.70 | 0.01 -0.03 -0.01 | 0.26 0.51", "Li1 | -0.70 -0.75 0.70 | 0.01 0.01 -0.01 | 0.01 0.02", "Si1 | 2.16 1.83 -2.16 | -0.04 0.07 0.04 | 0.03 0.07", "Si2 | -0.77 1.84 0.77 | 0.04 0.04 -0.05 | 0.02 0.12", "Si3 | 2.03 -0.66 0.65 | -0.03 -0.06 -0.04 | 0.11 0.17", "Si4 | -0.65 -0.66 -2.03 | 0.04 -0.06 0.03 | 0.12 0.17", "Si5 | -2.06 -2.15 -0.75 | 0.00 -0.03 -0.01 | 0.01 0.03", "Si6 | 0.75 -2.15 2.06 | 0.01 -0.03 0.00 | 0.01 0.03", "Si7 | -2.17 0.61 2.17 | 0.04 0.03 -0.04 | 0.00 0.01", "Si8 | -3.43 -0.79 0.68 | 0.02 0.00 0.00 | 0.00 0.00", "Si9 | -0.68 -0.79 3.43 | 0.00 0.00 -0.02 | 0.00 0.00", "Si10 | -0.67 -3.49 0.67 | 0.00 -0.01 0.00 | 0.00 0.00", "Si11 | 0.73 3.25 -3.41 | 0.01 0.04 -0.01 | 0.02 0.04", "Si12 | 3.41 3.25 -0.73 | 0.01 0.03 -0.01 | 0.02 0.04"]}, "curves_in_HSE06": {"columns": "x | Q in u½Å | the cell's energy in eV above its own minimum, of Pt_Si–Li_i(0) | of Pt_Si–Li_i(-1). Brackets mark a point that the curve leaves out, as one charge's electrons are changing their state there or before it, and a dash one that wasn't obtained.", "points": ["-4.58 | -6.73 | 2.596 | –", "-3.38 | -4.96 | 1.401 | –", "-2.24 | -3.29 | 0.607 | (1.128)", "-1.11 | -1.63 | 0.147 | 0.488", "0.00 | 0.00 | 0.000 | 0.107", "0.25 | 0.37 | 0.007 | 0.060", "0.50 | 0.73 | 0.028 | 0.026", "0.75 | 1.10 | 0.062 | 0.006", "1.00 | 1.47 | 0.108 | 0.000", "2.16 | 3.17 | (0.206) | 0.116", "3.81 | 5.60 | – | 0.515", "5.65 | 8.30 | – | 1.555", "6.82 | 10.03 | – | 2.599"]}, "host_crystal": {"primitive_cell_Å": ["0.0000 2.7221 -2.7221", "-2.7221 -2.7221 0.0000", "0.0000 2.7221 2.7221"], "supercell_matrix": [[-3, -6, -3], [-3, 0, 3], [-3, 0, -3]], "nearest_image_Å": 16.3, "means_over_directions_in_HSE06": {"optical_permittivity": 11.22, "static_permittivity": 11.2}, "masses_of_one_band_and_valley_in_HSE06": {"electron": {"density_of_states": 0.32, "harmonic_mean": 0.26}, "hole": {"density_of_states": 0.57, "harmonic_mean": 0.22}}}, "notes_on_the_results": {"notes_with_values_in_HSE06_unless_they_name_another_method": ["In the search for starts Pt_Si–Li_i(0) had another spin within 0.1 eV, so its spin is undecided.", "Pt_Si–Li_i(-1) has parallel spins that are shared among several atoms, which a hybrid's single determinant may favour too much.", "In the search for starts Pt_Si–Li_i(-1) had another spin within 0.1 eV, so its spin is undecided.", "In r²SCAN the range of the hole's barrier includes an extension from a point at which two orbitals seem to mix, which tends to be too high.", "In r²SCAN the curves leave out one or more points at or between the minima, from where the energy or slope breaks from their trend, so barriers beyond that are less sure."]}, "run_times": ["HSE06 relaxation and search for lower electronic states in our DFT code, 3 runs (217 atoms): 46 to 86 s each on one H100.", "HSE06 in our DFT code: both charges' relaxations, the points of both curves, and the searches for lower electronic states (217 atoms): 396 s on one H100.", "HSE06 relaxation of the perfect supercell, and band edges in the primitive cell, in our DFT code (216 atoms): 14 s on one H100.", "HSE06 electron–phonon couplings with the band edges in our DFT code (217 atoms): 355 s on one H100.", "DD-r²SCAN in our DFT code: both charges' relaxations, the points of both curves, and the searches for lower electronic states (217 atoms): 1,712 s on one H100.", "DD-r²SCAN relaxation of the perfect supercell, and band edges in the primitive cell, in our DFT code (216 atoms): 26 s on one H200.", "HISS in our DFT code: both charges' relaxations, the points of both curves, and the searches for lower electronic states (217 atoms): 482 s on one H100.", "HISS relaxation of the perfect supercell, and band edges in the primitive cell, in our DFT code (216 atoms): 37 s on one H200.", "r²SCAN in our DFT code: both charges' relaxations, the points of both curves, and the searches for lower electronic states (217 atoms): 7,805 s on 32 vCPUs (AMD EPYC 9755).", "r²SCAN relaxation of the perfect supercell, and band edges in the primitive cell, in our DFT code (216 atoms): 57 s on 32 vCPUs (AMD EPYC)."]}